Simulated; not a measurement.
{"formula": "Zn2Sn2As3P", "space_group": "C2", "property": "relaxed structure and formation energy", "method": {"name": "r²SCAN+rVV10", "program": "dft", "known_error": "On compounds with a large volume per atom in our tests, it missed measured formation enthalpies by 0.06 eV per atom and volumes by 1.7% on average. Its competing phases and elements may have used one too. Put on one zero, their energies agreed within 0.13 meV per atom in nine of ten, but about one magnetic run in fifty ended in another state."}, "notes": ["A learned potential took the relaxation's first steps, and DFT finished it. No distortion of lower symmetry was looked for, except any that an order of spins or orbitals brings, so the crystal may be unstable against one.", "The values with spin–orbit coupling rest on a further run, with no atom moved. All the others leave it out.", "The hull is built from a list of measured and predicted phases of these elements, in the same method. Most of those were relaxed by a learned potential and then loosely by DFT, which in a few left the potential's cell as it was.", "A label such as As1 counts that element's sites, in the structure's order.", "Our list of phases has no other structure of this formula, so none was compared."], "caution": "Some of these results are doubtful; see the notes after them.", "values": {"formation_energy_eV_per_atom": -0.251, "energy_above_hull_meV_per_atom": 2, "cohesive_energy_eV_per_atom": 3.13, "band_gap_eV": 0.58, "gap_is_direct": true, "least_direct_gap_eV": 0.58, "density_g_per_cm3": 5.34, "volume_Å3_per_atom": 24.27, "magnetic_order": "none", "formation_energy_with_spin_orbit_eV_per_atom": -0.25, "band_gap_with_spin_orbit_eV": 0.51, "least_direct_gap_with_spin_orbit_eV": 0.51, "dimensions_of_bonding": 3, "is_polar": true, "nearest_neighbours_Å": {"Zn–P": 2.36, "Zn–As": 2.45, "Sn–P": 2.54}, "neighbours": {"Zn": "1 P at 2.36 Å and 3 As (1 at 2.45 and 2 at 2.46 Å) [ZnPAs₃ tetrahedron, angles 104 to 114°]", "Sn": "1 P at 2.54 Å and 3 As (1 at 2.60 and 2 at 2.61 Å) [SnPAs₃ tetrahedron]", "As1": "2 Zn at 2.46 Å and 2 Sn at 2.61 Å", "As2": "2 Zn at 2.45 and 2.46 Å and 2 Sn at 2.60 and 2.61 Å", "P": "2 Zn at 2.36 Å and 2 Sn at 2.54 Å"}, "shortest_distances_of_other_pairs_Å": {"Zn–Zn": 3.94, "Zn–Sn": 3.98}, "lowest_mixture_of_other_formulas": [{"formula": "ZnSnAs2", "space_group": "I-42d", "share_of_atoms": 0.75, "formation_energy_eV_per_atom": -0.249, "structure_is_from": "the Materials Project"}, {"formula": "ZnSnP2", "space_group": "I-42d", "share_of_atoms": 0.25, "formation_energy_eV_per_atom": -0.266, "structure_is_from": "the Materials Project"}], "energy_above_that_mixture_meV_per_atom": 2}, "structure": {"cell": {"a": 12.968, "b": 5.792, "c": 5.775, "beta": 116.44}, "sites": [["Zn", "4c", 0.1206, 0, 0.8604], ["Sn", "4c", 0.1244, 0.4877, 0.3776], ["As", "2a", 0, 0.7662, 0], ["As", "4c", 0.2499, 0.7416, 0.7769], ["P", "2b", 0, 0.2252, 0.5]], "relaxed_in": "r²SCAN+rVV10", "before_relaxation": {"source": "a calculated one from the Open Quantum Materials Database", "space_group": "C2", "cell": {"a": 13.147, "b": 5.879, "c": 5.866, "beta": 116.41}, "sites": [["Zn", "4c", 0.1205, 0, 0.8606], ["Sn", "4c", 0.1241, 0.4864, 0.3785], ["As", "2a", 0, 0.7646, 0], ["As", "4c", 0.2499, 0.7411, 0.7768], ["P", "2b", 0, 0.2239, 0.5]]}}, "notes_on_the_results": {"notes": ["With a gap as narrow as this crystal's, r²SCAN+rVV10 can put the wrong valley lowest, as it does in Ge.", "Through its 3 As and 1 P, Zn shares corners with 4 Zn (Zn–P/As–Zn 113 to 117°) and 8 Sn. Through its 3 As and 1 P, Sn shares corners with 8 Zn and 4 Sn (Sn–P/As–Sn 104 to 106°).", "The formation energy is relative to hcp Zn, grey Sn, grey As and black P (measured enthalpies usually start from red P or else from white P, which lies higher).", "No moments survive from a start with parallel spins.", "The band gap is direct, at Γ.", "At its size, the gap in r²SCAN+rVV10 is typically 20 to 40% too narrow, by our tests, and can be under half the real one."]}, "run_times": {"relaxation_and_ground_state": ["The learned potential PET-MAD, first guess at the structure, which DFT may not use (8 atoms): 12 s on 4 vCPUs (Intel Xeon).", "r²SCAN+rVV10 single point, 3 runs (8 atoms): from 10 s (60 k-points) to 22 s (200 k-points) on 4 vCPUs (AMD EPYC), summing to 44 s.", "r²SCAN+rVV10 single point (8 atoms, 256 k-points): 10 s on 16 vCPUs (AMD EPYC).", "r²SCAN+rVV10 relaxation (8 atoms, 96 k-points, 5 steps): 9 s on 16 vCPUs (AMD EPYC).", "r²SCAN+rVV10 single point with band energies (8 atoms, 135 k-points, bands at 172 k-points): 14 s on 16 vCPUs (AMD EPYC).", "r²SCAN+rVV10 single point with band energies (8 atoms, 135 k-points, bands at 5 k-points): 14 s on 4 vCPUs (AMD EPYC).", "r²SCAN+rVV10+SOC single point with band energies (8 atoms, 60 k-points, bands at 11 k-points): 14 s on 16 vCPUs (AMD EPYC).", "Together these used 17 vCPU-minutes."]}}